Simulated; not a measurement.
{"formula": "MoPt3", "space_group": "I4/mmm", "property": "Bader charges", "method": {"name": "r²SCAN, with Bader's analysis of the density", "program": "our DFT code", "known_error": "In our tests on over 100 crystals, our DFT code's and VASP's mean charges of an element differed by 0.01 e in the median, and by about 0.3 e at most, in perchlorates, where our DFT code's match a calculation with all the electrons."}, "notes": ["A Bader charge is not an oxidation state: in a salt it's usually smaller, and in an alloy it also counts how the atoms share the space.", "Our own script averages the atoms' charges, and gives any maximum of the density on a bond between two like atoms of a non-metal or metalloid to those atoms.", "Electrons between the atoms, as in an electride, count as an atom's unless the density has a maximum there.", "The values leave out spin–orbit coupling."], "caution": "The crystal's structure or ground state is in some doubt; see the notes after the results.", "structure": {"cell": {"a": 3.891, "c": 8.02}, "sites": [["Mo", "2a", 0, 0, 0], ["Pt", "2b", 0, 0, 0.5], ["Pt", "4d", 0, 0.5, 0.25]], "relaxed_in": "r²SCAN", "starting_structure": "a calculated one from the Alexandria database"}, "values": {"mean_charges_e": {"Mo": 1.25, "Pt": -0.42}, "mean_basin_volumes_Å3": {"Mo": 12.3, "Pt": 16.1}}, "ground_state": {"method": "r²SCAN", "program": "our DFT code", "energy_above_hull_meV_per_atom": 34, "magnetic_order": "ferromagnetic"}, "notes_on_the_results": {"notes": ["The remaining notes are on the crystal's structure and ground state.", "Another structure of this formula, one built by analogy with a form of MoNi₃, in space group Pmmn, lies 16 meV per atom below the crystal.", "DFT often gives a metal weak moments that the real one lacks, so this one's may not be real."]}, "run_times": {"this_property": ["Our DFT code, r²SCAN single point with Bader charges (4 atoms, 3,456 k-points, spin-polarised): 75 s on 4 vCPUs (Intel Xeon)."]}}